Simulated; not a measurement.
{"material": "amorphous Nd₂Si₂O₇ on GaN", "family": "amorphous insulators on GaN and silicon carbide", "design": {"channel": "GaN", "host": "Si", "guest": "Nd", "share": 0.5, "nitrogen": 0}, "what": "one periodic stack of amorphous Nd₂Si₂O₇ and GaN(0001), with two interfaces", "formula": "Ga120Nd20H18N120O79Si20", "method": "Quenched from the melt with the learned potential PET-MAD, and partly relaxed in r²SCAN (our DFT code) with the channel's inner planes held. The barriers use this stack's line-up, HSE06 edges for the channel, and dielectric-dependent PBE0 edges for the vibrating glass. The channel is two mirrored halves, whose backs are capped with hydrogen and face each other across a gap.", "check_against_measurements": {"summary": "Barriers for holes were compared with 18 photoemission values from three groups, mostly of simple oxides on GaN. A change of insulator within one group's values was 0.63 eV off, against 1.03 eV for predicting no change, but among the metal oxides alone it was hardly better than predicting no change. Barriers for electrons failed the same check (1.6 eV off, no better than no change), and oxynitrides, the interface's own dipole and the other properties are unchecked.", "properties": {"barrier for holes": {"bar": "missed, with an error in a change of 0.63 eV, where 0.5 was allowed and predicting no change gives 1.03", "least_change_taken_as_resolved": "0.65 eV"}}, "failed": {"barrier for electrons": "an error in a change of 1.63 eV, against a bar of 0.50 and 1.60 for predicting no change"}}, "known_limit": "Against 12 measured cases on GaN and SiC, ten of this method's conduction edges were within about 0.8 eV, as often high as low. MgO's was about 3 eV too low, and that of an oxide of Al and Ti 1.5 eV too high. So a change in the barrier for electrons between insulators was no better than predicting none. Where our DFT code holds a lanthanide's 4f shell in the core, it uses pslibrary's PAW files with an added f projector. That projector was set by agreement with VASP, so a repeat in VASP isn't wholly independent.", "caveats": ["The learned potential treated Nd as La. DFT has Nd with its 4f shell in the core, so the edges leave out any 4f levels.", "By our own rule, a cell is partly crystallised if its cations' strongest Bragg peak is over half a perfect crystal's. Glassy ones have 0.15 to 0.4 of it, and some lie between.", "The hybrid's gaps of these glasses can miss those of real films by about 2 eV either way. Silica's is 9.9 eV against a measured 8.9 (Afanas'ev and Stesmans, 2000), and MgO's barriers on GaN are 2.3 eV for holes and 0.1 for electrons, against a measured 1.2 and 2.8 (Supardan and colleagues, 2019)."], "against_photoemission": "This very pair wasn't compared. In the check's SiO₂ on GaN, the barrier for holes is within 0.1 eV of the median of 2 series of measurements (whose values span 1.2 eV). This design may miss by another amount.", "quench_ps": 13.8, "partly_crystallised": false, "strongest_bragg_peak_of_the_cations": 0.354, "barriers_ev": {"electrons": 2.691, "holes": 0.844}, "r2scan_gap_at_one_k_point_ev": 2.149, "largest_force_left_ev_angstrom": 0.098, "structure_from_learned_potential": {"lattice_angstrom": [[9.567, 5.524, 0.0], [-9.567, 5.524, 0.0], [0.0, 0.0, 46.871]], "sites_fractional": [["Ga", 0.9979, 0.5161, 0.5996], ["Ga", 0.1711, 0.8382, 0.5977], ["Ga", 0.0017, 0.0033, 0.6018], ["Ga", 0.1616, 0.3332, 0.5993], ["Ga", 0.3313, 0.6702, 0.5989], ["Ga", 0.3308, 0.1725, 0.596], ["Ga", 0.4961, 0.5006, 0.5947], ["Ga", 0.6633, 0.8363, 0.5968], ["Ga", 0.4986, 0.0028, 0.5955], ["Ga", 0.6616, 0.3345, 0.5997], ["Ga", 0.8246, 0.6655, 0.5975], ["Ga", 0.8352, 0.1738, 0.5992], ["N", 0.1677, 0.6721, 0.5842], ["N", 0.3324, 0.0059, 0.584], ["N", 0.161, 0.1671, 0.5845], ["N", 0.3291, 0.5022, 0.5857], ["N", 0.4977, 0.8344, 0.5837], ["N", 0.5, 0.3368, 0.5832], ["N", 0.6627, 0.6695, 0.5835], ["N", 0.8347, 0.0035, 0.5865], ["N", 0.6665, 0.1711, 0.5853], ["N", 0.8255, 0.5005, 0.5852], ["N", 0.998, 0.8324, 0.5869], ["N", 0.9986, 0.3441, 0.5859], ["Ga", 0.1666, 0.6669, 0.543], ["Ga", 0.3329, 0.0005, 0.5424], ["Ga", 0.1651, 0.1665, 0.5432], ["Ga", 0.3317, 0.5001, 0.5432], ["Ga", 0.4994, 0.8326, 0.5425], ["Ga", 0.5008, 0.3334, 0.5422], ["Ga", 0.6666, 0.6672, 0.5421], ["Ga", 0.8346, 0.001, 0.5439], ["Ga", 0.6675, 0.168, 0.5432], ["Ga", 0.8324, 0.4995, 0.5433], ["Ga", 0.0, 0.8338, 0.5438], ["Ga", 1.0, 0.3352, 0.5439], ["N", 0.0, 0.5, 0.5295], ["N", 0.1667, 0.8333, 0.5295], ["N", 0.0, 0.0, 0.5295], ["N", 0.1667, 0.3333, 0.5295], ["N", 0.3333, 0.6667, 0.5295], ["N", 0.3333, 0.1667, 0.5295], ["N", 0.5, 0.5, 0.5295], ["N", 0.6667, 0.8333, 0.5295], ["N", 0.5, 0.0, 0.5295], ["N", 0.6667, 0.3333, 0.5295], ["N", 0.8333, 0.6667, 0.5295], ["N", 0.8333, 0.1667, 0.5295], ["Ga", 0.0, 0.5, 0.4878], ["Ga", 0.1667, 0.8333, 0.4878], ["Ga", 0.0, 0.0, 0.4878], ["Ga", 0.1667, 0.3333, 0.4878], ["Ga", 0.3333, 0.6667, 0.4878], ["Ga", 0.3333, 0.1667, 0.4878], ["Ga", 0.5, 0.5, 0.4878], ["Ga", 0.6667, 0.8333, 0.4878], ["Ga", 0.5, 0.0, 0.4878], ["Ga", 0.6667, 0.3333, 0.4878], ["Ga", 0.8333, 0.6667, 0.4878], ["Ga", 0.8333, 0.1667, 0.4878], ["N", 0.1667, 0.6667, 0.4741], ["N", 0.3333, 1.0, 0.4741], ["N", 0.1667, 0.1667, 0.4741], ["N", 0.3333, 0.5, 0.4741], ["N", 0.5, 0.8333, 0.4741], ["N", 0.5, 0.3333, 0.4741], ["N", 0.6667, 0.6667, 0.4741], ["N", 0.8333, 1.0, 0.4741], ["N", 0.6667, 0.1667, 0.4741], ["N", 0.8333, 0.5, 0.4741], ["N", 0.0, 0.8333, 0.4741], ["N", 1.0, 0.3333, 0.4741], ["Ga", 0.1667, 0.6667, 0.4324], ["Ga", 0.3333, 1.0, 0.4324], ["Ga", 0.1667, 0.1667, 0.4324], ["Ga", 0.3333, 0.5, 0.4324], ["Ga", 0.5, 0.8333, 0.4324], ["Ga", 0.5, 0.3333, 0.4324], ["Ga", 0.6667, 0.6667, 0.4324], ["Ga", 0.8333, 1.0, 0.4324], ["Ga", 0.6667, 0.1667, 0.4324], ["Ga", 0.8333, 0.5, 0.4324], ["Ga", 0.0, 0.8333, 0.4324], ["Ga", 1.0, 0.3333, 0.4324], ["N", 0.0, 0.5, 0.4187], ["N", 0.1667, 0.8333, 0.4187], ["N", 0.0, 0.0, 0.4187], ["N", 0.1667, 0.3333, 0.4187], ["N", 0.3333, 0.6667, 0.4187], ["N", 0.3333, 0.1667, 0.4187], ["N", 0.5, 0.5, 0.4187], ["N", 0.6667, 0.8333, 0.4187], ["N", 0.5, 0.0, 0.4187], ["N", 0.6667, 0.3333, 0.4187], ["N", 0.8333, 0.6667, 0.4187], ["N", 0.8333, 0.1667, 0.4187], ["Ga", 0.0, 0.5, 0.377], ["Ga", 0.1667, 0.8333, 0.377], ["Ga", 0.0, 0.0, 0.377], ["Ga", 0.1667, 0.3333, 0.377], ["Ga", 0.3333, 0.6667, 0.377], ["Ga", 0.3333, 0.1667, 0.377], ["Ga", 0.5, 0.5, 0.377], ["Ga", 0.6667, 0.8333, 0.377], ["Ga", 0.5, 0.0, 0.377], ["Ga", 0.6667, 0.3333, 0.377], ["Ga", 0.8333, 0.6667, 0.377], ["Ga", 0.8333, 0.1667, 0.377], ["N", 0.1667, 0.6667, 0.3633], ["N", 0.3333, 1.0, 0.3633], ["N", 0.1667, 0.1667, 0.3633], ["N", 0.3333, 0.5, 0.3633], ["N", 0.5, 0.8333, 0.3633], ["N", 0.5, 0.3333, 0.3633], ["N", 0.6667, 0.6667, 0.3633], ["N", 0.8333, 1.0, 0.3633], ["N", 0.6667, 0.1667, 0.3633], ["N", 0.8333, 0.5, 0.3633], ["N", 0.0, 0.8333, 0.3633], ["N", 1.0, 0.3333, 0.3633], ["H", 0.3333, 1.0, 0.3415], ["H", 0.1667, 0.1667, 0.3415], ["H", 0.3333, 0.5, 0.3415], ["H", 0.5, 0.8333, 0.3415], ["H", 0.6667, 0.6667, 0.3415], ["H", 0.6667, 0.1667, 0.3415], ["H", 0.8333, 0.5, 0.3415], ["H", 0.0, 0.8333, 0.3415], ["H", 1.0, 0.3333, 0.3415], ["Ga", 0.9941, 0.4955, 0.9975], ["Ga", 0.1708, 0.8277, 0.0019], ["Ga", 0.9997, 0.9977, 0.0026], ["Ga", 0.159, 0.3246, 0.0014], ["Ga", 0.3312, 0.6567, 0.0025], ["Ga", 0.3346, 0.1632, 0.0016], ["Ga", 0.5018, 0.4954, 0.999], ["Ga", 0.6649, 0.8287, 0.0001], ["Ga", 0.4966, 0.9917, 0.0018], ["Ga", 0.6654, 0.3297, 0.999], ["Ga", 0.8348, 0.6696, 0.0004], ["Ga", 0.8301, 0.162, 0.0017], ["N", 0.1615, 0.6558, 0.0141], ["N", 0.3335, 0.9958, 0.0147], ["N", 0.166, 0.1626, 0.0143], ["N", 0.3296, 0.4891, 0.0135], ["N", 0.4994, 0.8264, 0.0145], ["N", 0.5018, 0.3299, 0.0138], ["N", 0.6666, 0.6643, 0.0137], ["N", 0.8314, 0.9957, 0.0147], ["N", 0.6628, 0.1609, 0.0134], ["N", 0.8314, 0.5002, 0.0125], ["N", 0.0055, 0.8334, 0.014], ["N", 0.9955, 0.332, 0.0135], ["Ga", 0.1652, 0.6643, 0.0556], ["Ga", 0.3334, 0.9996, 0.0561], ["Ga", 0.1669, 0.1664, 0.0561], ["Ga", 0.3334, 0.4983, 0.0555], ["Ga", 0.5006, 0.8326, 0.056], ["Ga", 0.5011, 0.3336, 0.0553], ["Ga", 0.6665, 0.6663, 0.0553], ["Ga", 0.8326, 0.9992, 0.0561], ["Ga", 0.666, 0.1664, 0.0555], ["Ga", 0.8334, 0.5, 0.0548], ["Ga", 0.0008, 0.8331, 0.0559], ["Ga", 0.9997, 0.3343, 0.0554], ["N", 0.0, 0.5, 0.0691], ["N", 0.1667, 0.8333, 0.0691], ["N", 0.0, 0.0, 0.0691], ["N", 0.1667, 0.3333, 0.0691], ["N", 0.3333, 0.6667, 0.0691], ["N", 0.3333, 0.1667, 0.0691], ["N", 0.5, 0.5, 0.0691], ["N", 0.6667, 0.8333, 0.0691], ["N", 0.5, 0.0, 0.0691], ["N", 0.6667, 0.3333, 0.0691], ["N", 0.8333, 0.6667, 0.0691], ["N", 0.8333, 0.1667, 0.0691], ["Ga", 0.0, 0.5, 0.1108], ["Ga", 0.1667, 0.8333, 0.1108], ["Ga", 0.0, 0.0, 0.1108], ["Ga", 0.1667, 0.3333, 0.1108], ["Ga", 0.3333, 0.6667, 0.1108], ["Ga", 0.3333, 0.1667, 0.1108], ["Ga", 0.5, 0.5, 0.1108], ["Ga", 0.6667, 0.8333, 0.1108], ["Ga", 0.5, 0.0, 0.1108], ["Ga", 0.6667, 0.3333, 0.1108], ["Ga", 0.8333, 0.6667, 0.1108], ["Ga", 0.8333, 0.1667, 0.1108], ["N", 0.1667, 0.6667, 0.1245], ["N", 0.3333, 1.0, 0.1245], ["N", 0.1667, 0.1667, 0.1245], ["N", 0.3333, 0.5, 0.1245], ["N", 0.5, 0.8333, 0.1245], ["N", 0.5, 0.3333, 0.1245], ["N", 0.6667, 0.6667, 0.1245], ["N", 0.8333, 1.0, 0.1245], ["N", 0.6667, 0.1667, 0.1245], ["N", 0.8333, 0.5, 0.1245], ["N", 0.0, 0.8333, 0.1245], ["N", 1.0, 0.3333, 0.1245], ["Ga", 0.1667, 0.6667, 0.1662], ["Ga", 0.3333, 1.0, 0.1662], ["Ga", 0.1667, 0.1667, 0.1662], ["Ga", 0.3333, 0.5, 0.1662], ["Ga", 0.5, 0.8333, 0.1662], ["Ga", 0.5, 0.3333, 0.1662], ["Ga", 0.6667, 0.6667, 0.1662], ["Ga", 0.8333, 1.0, 0.1662], ["Ga", 0.6667, 0.1667, 0.1662], ["Ga", 0.8333, 0.5, 0.1662], ["Ga", 0.0, 0.8333, 0.1662], ["Ga", 1.0, 0.3333, 0.1662], ["N", 0.0, 0.5, 0.1799], ["N", 0.1667, 0.8333, 0.1799], ["N", 0.0, 0.0, 0.1799], ["N", 0.1667, 0.3333, 0.1799], ["N", 0.3333, 0.6667, 0.1799], ["N", 0.3333, 0.1667, 0.1799], ["N", 0.5, 0.5, 0.1799], ["N", 0.6667, 0.8333, 0.1799], ["N", 0.5, 0.0, 0.1799], ["N", 0.6667, 0.3333, 0.1799], ["N", 0.8333, 0.6667, 0.1799], ["N", 0.8333, 0.1667, 0.1799], ["Ga", 0.0, 0.5, 0.2216], ["Ga", 0.1667, 0.8333, 0.2216], ["Ga", 0.0, 0.0, 0.2216], ["Ga", 0.1667, 0.3333, 0.2216], ["Ga", 0.3333, 0.6667, 0.2216], ["Ga", 0.3333, 0.1667, 0.2216], ["Ga", 0.5, 0.5, 0.2216], ["Ga", 0.6667, 0.8333, 0.2216], ["Ga", 0.5, 0.0, 0.2216], ["Ga", 0.6667, 0.3333, 0.2216], ["Ga", 0.8333, 0.6667, 0.2216], ["Ga", 0.8333, 0.1667, 0.2216], ["N", 0.1667, 0.6667, 0.2353], ["N", 0.3333, 1.0, 0.2353], ["N", 0.1667, 0.1667, 0.2353], ["N", 0.3333, 0.5, 0.2353], ["N", 0.5, 0.8333, 0.2353], ["N", 0.5, 0.3333, 0.2353], ["N", 0.6667, 0.6667, 0.2353], ["N", 0.8333, 1.0, 0.2353], ["N", 0.6667, 0.1667, 0.2353], ["N", 0.8333, 0.5, 0.2353], ["N", 0.0, 0.8333, 0.2353], ["N", 1.0, 0.3333, 0.2353], ["H", 0.3333, 1.0, 0.2571], ["H", 0.1667, 0.1667, 0.2571], ["H", 0.3333, 0.5, 0.2571], ["H", 0.5, 0.8333, 0.2571], ["H", 0.6667, 0.6667, 0.2571], ["H", 0.6667, 0.1667, 0.2571], ["H", 0.8333, 0.5, 0.2571], ["H", 0.0, 0.8333, 0.2571], ["H", 1.0, 0.3333, 0.2571], ["O", 0.4386, 0.6751, 0.7202], ["Nd", 0.9652, 0.4491, 0.7963], ["Si", 0.3108, 0.1207, 0.9306], ["O", 0.2107, 0.859, 0.6383], ["O", 0.3751, 0.5265, 0.8869], ["O", 0.1509, 0.6361, 0.7343], ["O", 0.4259, 0.5349, 0.7742], ["O", 0.5677, 0.0841, 0.8734], ["O", 0.8417, 0.153, 0.9621], ["O", 0.7839, 0.6743, 0.6377], ["O", 0.4402, 0.3283, 0.6819], ["Si", 0.6014, 0.7371, 0.7119], ["O", 0.8522, 0.8417, 0.9143], ["Si", 0.9916, 0.604, 0.7322], ["O", 0.8634, 0.9433, 0.8617], ["O", 0.4774, 0.946, 0.9623], ["O", 0.5007, 0.4968, 0.9609], ["O", 0.4012, 0.599, 0.8292], ["O", 0.4726, 0.2155, 0.8176], ["Si", 0.4714, 0.155, 0.8809], ["Nd", 0.2238, 0.4448, 0.7387], ["O", 0.2466, 0.3098, 0.8056], ["O", 0.3297, 0.7897, 0.9164], ["O", 0.8404, 0.2078, 0.6988], ["Nd", 0.7755, 0.5087, 0.8718], ["Si", 0.3688, 0.6093, 0.796], ["O", 0.3807, 0.8741, 0.683], ["Si", 0.7569, 0.8292, 0.8847], ["O", 0.1457, 0.2418, 0.8552], ["Si", 0.6361, 0.3276, 0.8165], ["O", 0.3349, 0.1568, 0.9634], ["O", 0.0381, 0.8183, 0.8643], ["O", 0.1731, 0.9713, 0.9232], ["Si", 0.5736, 0.224, 0.7588], ["O", 0.9772, 0.2684, 0.8205], ["O", 0.9922, 0.5659, 0.6372], ["Nd", 0.9975, 0.7913, 0.6617], ["Si", 0.8158, 0.4064, 0.9385], ["O", 0.2882, 0.2341, 0.9127], ["O", 0.0269, 0.066, 0.8097], ["O", 0.6274, 0.3329, 0.6391], ["O", 0.0333, 0.5966, 0.8818], ["O", 0.4916, 0.3098, 0.7553], ["O", 0.9345, 0.3128, 0.7504], ["Nd", 0.8887, 0.0473, 0.74], ["O", 0.1201, 0.2856, 0.9616], ["O", 0.7131, 0.9908, 0.7718], ["O", 0.6724, 0.9062, 0.7064], ["O", 0.7525, 0.3177, 0.8362], ["Si", 0.6385, 0.6651, 0.6488], ["O", 0.9694, 0.006, 0.9607], ["Nd", 0.6656, 0.0307, 0.6678], ["O", 0.2039, 0.8033, 0.9637], ["Si", 0.9788, 0.1576, 0.9474], ["Si", 0.0862, 0.7051, 0.855], ["O", 0.6267, 0.6661, 0.6828], ["O", 0.9625, 0.1404, 0.914], ["O", 0.3233, 0.6951, 0.638], ["Si", 0.0981, 0.2246, 0.8217], ["O", 0.4506, 0.1243, 0.9162], ["O", 0.3384, 0.6617, 0.9629], ["Nd", 0.2532, 0.1345, 0.7731], ["Si", 0.8369, 0.3055, 0.724], ["Si", 0.0627, 0.8959, 0.7275], ["O", 0.9906, 0.9068, 0.7567], ["O", 0.685, 0.6711, 0.8739], ["O", 0.7035, 0.7742, 0.7991], ["O", 0.6954, 0.8418, 0.9602], ["O", 0.6949, 0.7187, 0.7358], ["O", 0.8314, 0.1809, 0.6383], ["O", 0.9653, 0.4914, 0.9573], ["O", 0.9035, 0.4657, 0.711], ["O", 0.6345, 0.8006, 0.6365], ["O", 0.024, 0.9896, 0.6404], ["O", 0.4681, 0.0628, 0.767], ["Nd", 0.0477, 0.725, 0.9237], ["O", 0.8126, 0.5333, 0.9215], ["Nd", 0.6432, 0.5585, 0.7696], ["O", 0.4603, 0.7815, 0.7873], ["O", 0.3241, 0.0767, 0.8644], ["Nd", 0.788, 0.1217, 0.8534], ["Nd", 0.0967, 0.0493, 0.8829], ["O", 0.7999, 0.2971, 0.9133], ["Si", 0.3411, 0.8009, 0.9504], ["O", 0.6536, 0.8905, 0.8936], ["Nd", 0.1891, 0.1982, 0.6738], ["Nd", 0.3882, 0.9726, 0.8204], ["Si", 0.4925, 0.3411, 0.6501], ["Nd", 0.3994, 0.3973, 0.8493], ["O", 0.145, 0.3207, 0.6378], ["O", 0.4822, 0.9759, 0.6347], ["O", 0.9089, 0.5826, 0.7617], ["Si", 0.6345, 0.8738, 0.7957], ["O", 0.6921, 0.3148, 0.7841], ["O", 0.5184, 0.5048, 0.6367], ["O", 0.9804, 0.6253, 0.8282], ["O", 0.6885, 0.3123, 0.9606], ["O", 0.3511, 0.2211, 0.634], ["Si", 0.3436, 0.8425, 0.6495], ["Nd", 0.4233, 0.7338, 0.872], ["Nd", 0.9513, 0.8367, 0.8115], ["O", 0.207, 0.5538, 0.788], ["O", 0.5476, 0.3231, 0.876], ["Nd", 0.374, 0.8505, 0.7331], ["O", 0.1329, 0.2035, 0.7442], ["O", 0.6213, 0.9446, 0.826], ["Si", 0.8352, 0.8477, 0.9488], ["O", 0.2262, 0.9537, 0.7326], ["O", 0.9923, 0.7327, 0.7143], ["O", 0.0279, 0.9682, 0.7008], ["O", 0.8737, 0.7374, 0.9626], ["O", 0.1499, 0.366, 0.6945], ["Nd", 0.3311, 0.4507, 0.9329], ["O", 0.6535, 0.4818, 0.8207], ["Nd", 0.0106, 0.3926, 0.6624], ["O", 0.1883, 0.9331, 0.8023], ["O", 0.6715, 0.2385, 0.7315], ["O", 0.2497, 0.7658, 0.8483], ["Nd", 0.6486, 0.0709, 0.9257]]}, "structure_after_r2scan": {"lattice_angstrom": [[9.567, 5.524, 0.0], [-9.567, 5.524, 0.0], [0.0, 0.0, 46.871]], "sites_fractional": [["Ga", 0.9999, 0.5157, 0.6005], ["Ga", 0.174, 0.8395, 0.5989], ["Ga", 0.005, 0.0054, 0.602], ["Ga", 0.1623, 0.3343, 0.5997], ["Ga", 0.3336, 0.6728, 0.5996], ["Ga", 0.3324, 0.1749, 0.5966], ["Ga", 0.4981, 0.5028, 0.5953], ["Ga", 0.6655, 0.8386, 0.5973], ["Ga", 0.502, 0.0056, 0.5963], ["Ga", 0.6632, 0.3368, 0.5998], ["Ga", 0.8277, 0.6681, 0.5981], ["Ga", 0.8359, 0.1746, 0.6], ["N", 0.1695, 0.6736, 0.5846], ["N", 0.3345, 0.0076, 0.5847], ["N", 0.1634, 0.1692, 0.5844], ["N", 0.331, 0.5043, 0.5859], ["N", 0.5, 0.8369, 0.5839], ["N", 0.5014, 0.3391, 0.5832], ["N", 0.6651, 0.6715, 0.5838], ["N", 0.8369, 0.0051, 0.5866], ["N", 0.6681, 0.1734, 0.5854], ["N", 0.828, 0.5029, 0.5855], ["N", 0.0012, 0.8339, 0.5869], ["N", 0.9991, 0.3442, 0.5859], ["Ga", 0.1667, 0.6671, 0.5435], ["Ga", 0.3331, 0.0007, 0.543], ["Ga", 0.1654, 0.1668, 0.5434], ["Ga", 0.3318, 0.5004, 0.5436], ["Ga", 0.4996, 0.833, 0.5428], ["Ga", 0.5009, 0.3338, 0.5424], ["Ga", 0.667, 0.6675, 0.5425], ["Ga", 0.8349, 0.0014, 0.5442], ["Ga", 0.6677, 0.1683, 0.5436], ["Ga", 0.8327, 0.4999, 0.5438], ["Ga", 0.0006, 0.8339, 0.5442], ["Ga", 0.9998, 0.3352, 0.5443], ["N", 0.0, 0.5, 0.5295], ["N", 0.1667, 0.8333, 0.5295], ["N", 0.0, 0.0, 0.5295], ["N", 0.1667, 0.3333, 0.5295], ["N", 0.3333, 0.6667, 0.5295], ["N", 0.3333, 0.1667, 0.5295], ["N", 0.5, 0.5, 0.5295], ["N", 0.6667, 0.8333, 0.5295], ["N", 0.5, 0.0, 0.5295], ["N", 0.6667, 0.3333, 0.5295], ["N", 0.8333, 0.6667, 0.5295], ["N", 0.8333, 0.1667, 0.5295], ["Ga", 0.0, 0.5, 0.4878], ["Ga", 0.1667, 0.8333, 0.4878], ["Ga", 0.0, 0.0, 0.4878], ["Ga", 0.1667, 0.3333, 0.4878], ["Ga", 0.3333, 0.6667, 0.4878], ["Ga", 0.3333, 0.1667, 0.4878], ["Ga", 0.5, 0.5, 0.4878], ["Ga", 0.6667, 0.8333, 0.4878], ["Ga", 0.5, 0.0, 0.4878], ["Ga", 0.6667, 0.3333, 0.4878], ["Ga", 0.8333, 0.6667, 0.4878], ["Ga", 0.8333, 0.1667, 0.4878], ["N", 0.1667, 0.6667, 0.4741], ["N", 0.3333, 1.0, 0.4741], ["N", 0.1667, 0.1667, 0.4741], ["N", 0.3333, 0.5, 0.4741], ["N", 0.5, 0.8333, 0.4741], ["N", 0.5, 0.3333, 0.4741], ["N", 0.6667, 0.6667, 0.4741], ["N", 0.8333, 1.0, 0.4741], ["N", 0.6667, 0.1667, 0.4741], ["N", 0.8333, 0.5, 0.4741], ["N", 0.0, 0.8333, 0.4741], ["N", 1.0, 0.3333, 0.4741], ["Ga", 0.1667, 0.6667, 0.4324], ["Ga", 0.3333, 1.0, 0.4324], ["Ga", 0.1667, 0.1667, 0.4324], ["Ga", 0.3333, 0.5, 0.4324], ["Ga", 0.5, 0.8333, 0.4324], ["Ga", 0.5, 0.3333, 0.4324], ["Ga", 0.6667, 0.6667, 0.4324], ["Ga", 0.8333, 1.0, 0.4324], ["Ga", 0.6667, 0.1667, 0.4324], ["Ga", 0.8333, 0.5, 0.4324], ["Ga", 0.0, 0.8333, 0.4324], ["Ga", 1.0, 0.3333, 0.4324], ["N", 0.0, 0.5, 0.4187], ["N", 0.1667, 0.8333, 0.4187], ["N", 0.0, 0.0, 0.4187], ["N", 0.1667, 0.3333, 0.4187], ["N", 0.3333, 0.6667, 0.4187], ["N", 0.3333, 0.1667, 0.4187], ["N", 0.5, 0.5, 0.4187], ["N", 0.6667, 0.8333, 0.4187], ["N", 0.5, 0.0, 0.4187], ["N", 0.6667, 0.3333, 0.4187], ["N", 0.8333, 0.6667, 0.4187], ["N", 0.8333, 0.1667, 0.4187], ["Ga", 0.0, 0.5, 0.377], ["Ga", 0.1667, 0.8333, 0.377], ["Ga", 0.0, 0.0, 0.377], ["Ga", 0.1667, 0.3333, 0.377], ["Ga", 0.3333, 0.6667, 0.377], ["Ga", 0.3333, 0.1667, 0.377], ["Ga", 0.5, 0.5, 0.377], ["Ga", 0.6667, 0.8333, 0.377], ["Ga", 0.5, 0.0, 0.377], ["Ga", 0.6667, 0.3333, 0.377], ["Ga", 0.8333, 0.6667, 0.377], ["Ga", 0.8333, 0.1667, 0.377], ["N", 0.1667, 0.6667, 0.3633], ["N", 0.3333, 1.0, 0.3633], ["N", 0.1667, 0.1667, 0.3633], ["N", 0.3333, 0.5, 0.3633], ["N", 0.5, 0.8333, 0.3633], ["N", 0.5, 0.3333, 0.3633], ["N", 0.6667, 0.6667, 0.3633], ["N", 0.8333, 1.0, 0.3633], ["N", 0.6667, 0.1667, 0.3633], ["N", 0.8333, 0.5, 0.3633], ["N", 0.0, 0.8333, 0.3633], ["N", 1.0, 0.3333, 0.3633], ["H", 0.3333, 1.0, 0.3415], ["H", 0.1667, 0.1667, 0.3415], ["H", 0.3333, 0.5, 0.3415], ["H", 0.5, 0.8333, 0.3415], ["H", 0.6667, 0.6667, 0.3415], ["H", 0.6667, 0.1667, 0.3415], ["H", 0.8333, 0.5, 0.3415], ["H", 0.0, 0.8333, 0.3415], ["H", 1.0, 0.3333, 0.3415], ["Ga", 0.9946, 0.4952, 0.9969], ["Ga", 0.1748, 0.828, 0.0006], ["Ga", 0.0018, 0.998, 0.0021], ["Ga", 0.1611, 0.3256, 0.0005], ["Ga", 0.3325, 0.6557, 0.0016], ["Ga", 0.3359, 0.1619, 0.0008], ["Ga", 0.5018, 0.4941, 0.9982], ["Ga", 0.6664, 0.8286, 0.9994], ["Ga", 0.4986, 0.9913, 0.0008], ["Ga", 0.6663, 0.3291, 0.9983], ["Ga", 0.8361, 0.6692, 1.0], ["Ga", 0.8314, 0.161, 0.0004], ["N", 0.1629, 0.6555, 0.0137], ["N", 0.3359, 0.9947, 0.0146], ["N", 0.1679, 0.1633, 0.0139], ["N", 0.3306, 0.4891, 0.0135], ["N", 0.5007, 0.8255, 0.0142], ["N", 0.5024, 0.3286, 0.0135], ["N", 0.6676, 0.6638, 0.0133], ["N", 0.8331, 0.9956, 0.0144], ["N", 0.6649, 0.1604, 0.013], ["N", 0.8324, 0.4998, 0.0124], ["N", 0.0084, 0.8336, 0.0135], ["N", 0.9963, 0.3312, 0.013], ["Ga", 0.1654, 0.6643, 0.0552], ["Ga", 0.3337, 0.9993, 0.0557], ["Ga", 0.1672, 0.1666, 0.0556], ["Ga", 0.3334, 0.4983, 0.0552], ["Ga", 0.5007, 0.8325, 0.0556], ["Ga", 0.501, 0.3334, 0.0549], ["Ga", 0.6665, 0.6661, 0.0549], ["Ga", 0.8326, 0.9993, 0.0557], ["Ga", 0.6662, 0.1661, 0.055], ["Ga", 0.8334, 0.5, 0.0545], ["Ga", 0.0013, 0.8332, 0.0554], ["Ga", 0.9996, 0.3341, 0.0549], ["N", 0.0, 0.5, 0.0691], ["N", 0.1667, 0.8333, 0.0691], ["N", 0.0, 0.0, 0.0691], ["N", 0.1667, 0.3333, 0.0691], ["N", 0.3333, 0.6667, 0.0691], ["N", 0.3333, 0.1667, 0.0691], ["N", 0.5, 0.5, 0.0691], ["N", 0.6667, 0.8333, 0.0691], ["N", 0.5, 0.0, 0.0691], ["N", 0.6667, 0.3333, 0.0691], ["N", 0.8333, 0.6667, 0.0691], ["N", 0.8333, 0.1667, 0.0691], ["Ga", 0.0, 0.5, 0.1108], ["Ga", 0.1667, 0.8333, 0.1108], ["Ga", 0.0, 0.0, 0.1108], ["Ga", 0.1667, 0.3333, 0.1108], ["Ga", 0.3333, 0.6667, 0.1108], ["Ga", 0.3333, 0.1667, 0.1108], ["Ga", 0.5, 0.5, 0.1108], ["Ga", 0.6667, 0.8333, 0.1108], ["Ga", 0.5, 0.0, 0.1108], ["Ga", 0.6667, 0.3333, 0.1108], ["Ga", 0.8333, 0.6667, 0.1108], ["Ga", 0.8333, 0.1667, 0.1108], ["N", 0.1667, 0.6667, 0.1245], ["N", 0.3333, 1.0, 0.1245], ["N", 0.1667, 0.1667, 0.1245], ["N", 0.3333, 0.5, 0.1245], ["N", 0.5, 0.8333, 0.1245], ["N", 0.5, 0.3333, 0.1245], ["N", 0.6667, 0.6667, 0.1245], ["N", 0.8333, 1.0, 0.1245], ["N", 0.6667, 0.1667, 0.1245], ["N", 0.8333, 0.5, 0.1245], ["N", 0.0, 0.8333, 0.1245], ["N", 1.0, 0.3333, 0.1245], ["Ga", 0.1667, 0.6667, 0.1662], ["Ga", 0.3333, 1.0, 0.1662], ["Ga", 0.1667, 0.1667, 0.1662], ["Ga", 0.3333, 0.5, 0.1662], ["Ga", 0.5, 0.8333, 0.1662], ["Ga", 0.5, 0.3333, 0.1662], ["Ga", 0.6667, 0.6667, 0.1662], ["Ga", 0.8333, 1.0, 0.1662], ["Ga", 0.6667, 0.1667, 0.1662], ["Ga", 0.8333, 0.5, 0.1662], ["Ga", 0.0, 0.8333, 0.1662], ["Ga", 1.0, 0.3333, 0.1662], ["N", 0.0, 0.5, 0.1799], ["N", 0.1667, 0.8333, 0.1799], ["N", 0.0, 0.0, 0.1799], ["N", 0.1667, 0.3333, 0.1799], ["N", 0.3333, 0.6667, 0.1799], ["N", 0.3333, 0.1667, 0.1799], ["N", 0.5, 0.5, 0.1799], ["N", 0.6667, 0.8333, 0.1799], ["N", 0.5, 0.0, 0.1799], ["N", 0.6667, 0.3333, 0.1799], ["N", 0.8333, 0.6667, 0.1799], ["N", 0.8333, 0.1667, 0.1799], ["Ga", 0.0, 0.5, 0.2216], ["Ga", 0.1667, 0.8333, 0.2216], ["Ga", 0.0, 0.0, 0.2216], ["Ga", 0.1667, 0.3333, 0.2216], ["Ga", 0.3333, 0.6667, 0.2216], ["Ga", 0.3333, 0.1667, 0.2216], ["Ga", 0.5, 0.5, 0.2216], ["Ga", 0.6667, 0.8333, 0.2216], ["Ga", 0.5, 0.0, 0.2216], ["Ga", 0.6667, 0.3333, 0.2216], ["Ga", 0.8333, 0.6667, 0.2216], ["Ga", 0.8333, 0.1667, 0.2216], ["N", 0.1667, 0.6667, 0.2353], ["N", 0.3333, 1.0, 0.2353], ["N", 0.1667, 0.1667, 0.2353], ["N", 0.3333, 0.5, 0.2353], ["N", 0.5, 0.8333, 0.2353], ["N", 0.5, 0.3333, 0.2353], ["N", 0.6667, 0.6667, 0.2353], ["N", 0.8333, 1.0, 0.2353], ["N", 0.6667, 0.1667, 0.2353], ["N", 0.8333, 0.5, 0.2353], ["N", 0.0, 0.8333, 0.2353], ["N", 1.0, 0.3333, 0.2353], ["H", 0.3333, 1.0, 0.2571], ["H", 0.1667, 0.1667, 0.2571], ["H", 0.3333, 0.5, 0.2571], ["H", 0.5, 0.8333, 0.2571], ["H", 0.6667, 0.6667, 0.2571], ["H", 0.6667, 0.1667, 0.2571], ["H", 0.8333, 0.5, 0.2571], ["H", 0.0, 0.8333, 0.2571], ["H", 1.0, 0.3333, 0.2571], ["O", 0.4516, 0.6876, 0.7209], ["Nd", 0.9735, 0.4481, 0.7969], ["Si", 0.3118, 0.1113, 0.9299], ["O", 0.2168, 0.8609, 0.6399], ["O", 0.3842, 0.5269, 0.8863], ["O", 0.1652, 0.6448, 0.7336], ["O", 0.4288, 0.5353, 0.7728], ["O", 0.5828, 0.0936, 0.8735], ["O", 0.8432, 0.1501, 0.9608], ["O", 0.7933, 0.6825, 0.6383], ["O", 0.4416, 0.332, 0.6821], ["Si", 0.6139, 0.7404, 0.7133], ["O", 0.8602, 0.8455, 0.914], ["Si", 0.0052, 0.6123, 0.7323], ["O", 0.8754, 0.9637, 0.8631], ["O", 0.486, 0.9439, 0.9617], ["O", 0.496, 0.4866, 0.9605], ["O", 0.4101, 0.6013, 0.8284], ["O", 0.4888, 0.2135, 0.8178], ["Si", 0.4823, 0.1616, 0.8803], ["Nd", 0.2317, 0.4542, 0.7383], ["O", 0.2627, 0.3119, 0.8057], ["O", 0.3511, 0.7921, 0.9151], ["O", 0.8447, 0.2094, 0.6992], ["Nd", 0.7824, 0.5205, 0.8702], ["Si", 0.375, 0.6112, 0.7952], ["O", 0.4018, 0.8846, 0.6839], ["Si", 0.7679, 0.8397, 0.8842], ["O", 0.1638, 0.2444, 0.8549], ["Si", 0.6499, 0.3312, 0.817], ["O", 0.3313, 0.1317, 0.9633], ["O", 0.0573, 0.8474, 0.8548], ["O", 0.1759, 0.9628, 0.9206], ["Si", 0.586, 0.2267, 0.7598], ["O", 0.9895, 0.2669, 0.8205], ["O", 0.9974, 0.5604, 0.6382], ["Nd", 0.0052, 0.8009, 0.6624], ["Si", 0.8152, 0.4041, 0.9376], ["O", 0.2889, 0.2288, 0.9139], ["O", 0.0468, 0.0671, 0.8086], ["O", 0.6291, 0.3399, 0.6389], ["O", 0.0349, 0.6305, 0.8819], ["O", 0.5007, 0.3097, 0.7572], ["O", 0.9452, 0.3162, 0.7506], ["Nd", 0.905, 0.0622, 0.7406], ["O", 0.1242, 0.2888, 0.9609], ["O", 0.7331, 0.9949, 0.773], ["O", 0.6976, 0.9111, 0.7075], ["O", 0.7715, 0.3302, 0.8367], ["Si", 0.6464, 0.6714, 0.6496], ["O", 0.9734, 0.0066, 0.9605], ["Nd", 0.6694, 0.0246, 0.6697], ["O", 0.2122, 0.8012, 0.9624], ["Si", 0.9833, 0.1585, 0.9464], ["Si", 0.0982, 0.7244, 0.853], ["O", 0.6326, 0.6695, 0.6831], ["O", 0.9767, 0.1435, 0.9131], ["O", 0.3344, 0.7041, 0.6383], ["Si", 0.1122, 0.2238, 0.8214], ["O", 0.4568, 0.1248, 0.9155], ["O", 0.3409, 0.6565, 0.962], ["Nd", 0.2656, 0.1435, 0.7725], ["Si", 0.8465, 0.3111, 0.7245], ["Si", 0.079, 0.9066, 0.7261], ["O", 0.0038, 0.92, 0.7546], ["O", 0.7046, 0.6843, 0.8721], ["O", 0.7106, 0.7706, 0.7988], ["O", 0.6984, 0.839, 0.9598], ["O", 0.7006, 0.7069, 0.7359], ["O", 0.8281, 0.179, 0.6389], ["O", 0.9651, 0.4955, 0.957], ["O", 0.9171, 0.4717, 0.7112], ["O", 0.6433, 0.8077, 0.6371], ["O", 0.0347, 0.9956, 0.6401], ["O", 0.4858, 0.0632, 0.7671], ["Nd", 0.042, 0.7204, 0.9263], ["O", 0.813, 0.5298, 0.92], ["Nd", 0.6421, 0.5573, 0.7713], ["O", 0.4698, 0.7841, 0.7863], ["O", 0.3352, 0.082, 0.8638], ["Nd", 0.7945, 0.1235, 0.852], ["Nd", 0.1069, 0.051, 0.8812], ["O", 0.8056, 0.293, 0.9139], ["Si", 0.3504, 0.7988, 0.949], ["O", 0.656, 0.8906, 0.8932], ["Nd", 0.196, 0.2076, 0.674], ["Nd", 0.3976, 0.9757, 0.8196], ["Si", 0.4951, 0.3471, 0.6505], ["Nd", 0.4081, 0.4001, 0.8483], ["O", 0.1415, 0.3203, 0.6378], ["O", 0.4929, 0.9834, 0.6355], ["O", 0.9271, 0.5922, 0.7624], ["Si", 0.645, 0.8736, 0.7958], ["O", 0.7079, 0.3202, 0.7846], ["O", 0.5251, 0.5124, 0.6369], ["O", 0.9943, 0.6293, 0.8268], ["O", 0.6889, 0.3129, 0.9602], ["O", 0.3528, 0.2298, 0.6341], ["Si", 0.3548, 0.85, 0.6508], ["Nd", 0.4331, 0.7348, 0.8709], ["Nd", 0.9762, 0.8377, 0.8056], ["O", 0.2121, 0.5533, 0.7873], ["O", 0.5577, 0.3301, 0.8755], ["Nd", 0.3806, 0.8551, 0.7346], ["O", 0.1492, 0.2169, 0.7438], ["O", 0.6258, 0.9426, 0.8261], ["Si", 0.8398, 0.8489, 0.9483], ["O", 0.2419, 0.9641, 0.7315], ["O", 0.0066, 0.741, 0.7135], ["O", 0.0468, 0.978, 0.6987], ["O", 0.8773, 0.7367, 0.962], ["O", 0.1544, 0.3706, 0.6942], ["Nd", 0.3308, 0.4434, 0.9309], ["O", 0.6586, 0.4821, 0.8211], ["Nd", 0.0045, 0.3834, 0.6632], ["O", 0.2083, 0.9323, 0.7968], ["O", 0.6822, 0.2476, 0.7318], ["O", 0.2623, 0.7734, 0.8485], ["Nd", 0.6458, 0.0683, 0.9239]]}, "definitions": "The barrier for holes is the channel's valence edge less the insulator's, and that for electrons is the insulator's conduction edge less the channel's. By our own rule, the glass's valence edge passes over one filled level for every 20 anions, which in oxides usually puts it 0.2 to 0.7 eV under the highest, and with nitrogen can put it further. Its conduction edge passes over up to as many empty levels that are spread over fewer than ten atoms.", "run_times": ["r²SCAN and HSE06 on the channel's crystal in our DFT code (4 atoms): 11 s on 16 vCPUs (Intel Xeon).", "melt, quench and vibrations of the glass with PET-MAD, 6 runs (99 atoms): 1,930 to 2,028 s each on 4 vCPUs (AMD EPYC).", "r²SCAN relaxation of the glass in our DFT code, 6 runs (99 atoms): 196 to 910 s each on 16 vCPUs (Intel Xeon).", "levels of the glass in our DFT code, once with HSE06 and twice with dielectric-dependent PBE0, 6 runs (99 atoms): 244 to 533 s each on 16 vCPUs (Intel Xeon).", "melt and quench of the insulator on the channel with PET-MAD, 10 runs (287 atoms): 905 to 2,246 s each on 16 vCPUs (AMD EPYC, Intel Xeon).", "r²SCAN relaxation of the stack in our DFT code, 10 runs (377 atoms): 560 to 1,309 s each on 16 vCPUs (Intel Xeon)."]}